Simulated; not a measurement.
{"subject": "Diffusion of C in place of N, with one N vacancy, along the Σ7 (21-30) twin boundary of TaN (WC type)", "series": ["Vacancies, alone or with a guest, diffusing along the Σ7 (21-30) twin boundary of TaN (WC type), in which the moving element changes", "Diffusion of C in place of N, with one N vacancy, along grain boundaries of TaN (WC type), in which the boundary changes"], "method": "Plane-wave PAW r²SCAN, at a cutoff of 510 eV, with no spin–orbit coupling, zero-point energy, tunnelling or entropy. The periodic cell has 208 sites and one defect, 9.7 Å from its images. Its size is fixed, as are the atoms at its second boundary, 13.0 Å away. The perfect crystal's cell has 128 sites, and meshes that are about as dense. A learned potential proposed the defect's forms and the hops between them, some of several atoms at once, within about 4.5 Å of the boundary. An optimiser of ours then relaxed on r²SCAN's forces the forms that might be lowest, and the forms and saddles of the lowest routes, aiming at 0.03 eV/Å, on 4 k-points and with a Gaussian smearing of 0.25 eV. Those runs had no spin. It passed by those of the host's hops that the potential, corrected by the case's DFT results, put about 0.3 eV or more under their route's top. For some lesser hop it found only a path that stays under the route's top, and no saddle. Hops in which atoms pass from site to site in a ring round the cell were left out. Each relaxed hop was traced from end to end, in steps that move no atom by more than about 1 Å, so a short one may have no points but its ends and its top. No frequencies were calculated. Each energy is a single point on 23 k-points, with a search for lower electronic states, extrapolated from a smearing of 0.15 eV. There the program solves a few k-points and interpolates to the rest, and the search's trials take a coarser mesh. The other methods are such single points on r²SCAN's deciding structures, on 23 k-points, scaled to their own volume of TaN: PBEsol (480 eV, lengths × 0.9954) and RPBE (480 eV, lengths × 1.0098). Lengths, charges and moments are r²SCAN's. A route is a chain of hops that carries C on without end, at least partly along the named direction, and its migration barrier is its highest point over that defect's lowest form. A guest and its vacancy or extra atom travel together, within about half the cell's width, so routes on which they part are left out. Of the host's atoms only N was sent from site to site, so forms and routes with antisites weren't sought, though any that turned up count. They could raise or lower the barrier. Each migration barrier counts from the lowest state in its own cell, so where the boundary binds the mover it can have a higher one than the crystal and still carry more.", "known_errors": "In random cases without a gap, a second search, twice as hard and on another potential, changed the easiest direction's value by 0.03 eV on average (2% of the mean value), and by over 0.1 eV in 4 of 32, and the other direction's by 0.02 eV on average (1% of the mean value), and by over 0.1 eV in 3 of 32. In tests, mostly of metals' grain boundaries, a new search in a cell of about twice the area changed the easiest direction's value by 0.15 eV on average (8% of the mean value), and by over 0.1 eV in 7 of 12, and the other direction's by 0.13 eV on average (6% of the mean value), and by over 0.1 eV in 3 of 11. One ordered boundary or interface at 0 K isn't a real one, which is more disordered and has many routes.", "lab_check": "Too few measurements could be compared to pass or fail our migration barriers in conducting compounds. The mean error of r²SCAN was 1.56 eV for 3 loosely measured activation energies of guests in films of TiN (205% of their size, with all of ours too high). Such measurements disagree widely, and a film may have open gaps between its grains.", "clean_boundary": {"method": "r²SCAN", "crystal": "WC type", "sigma": 7, "disorientation_deg": 38.21, "energy_J_m2": 2.008, "excess_volume_A": 0.55, "work_of_separation_J_m2": 4.87, "roomiest_hole_radius_A": 2.34, "roomiest_hole_radius_in_the_bulk_A": 1.84, "repeat_in_coincidence_cells": 1, "found_by": "A search of 1,916 trials on interatomic potentials, ranked by the learned PET-MAD, varied the grains' slide, the boundary's number of atoms and its repeat, at the crystal's composition. r²SCAN relaxed the lowest candidates, and this is the lowest of those that ended soundly, or the simplest that ties with it. Another form lies within 3% of its energy.", "parted_faces": "That work of separation is to the faces that its cut leaves. "}, "in_the_perfect_crystal": [{"defect": "C in place of N, with one N vacancy", "searched": {"PET-MAD": {"starts": 41, "forms": 10, "paths": 47}, "r²SCAN": {"forms": 8, "paths": 6}}, "forms": [{"form": "A", "C": {"neighbours_A": {"Ta": [2.22, 2.22, 2.22, 2.22, 2.23, 2.23]}, "next_atom_beyond_those_A": 2.89, "Voronoi_volume_A3": 11.0, "from_the_nearest_N_site_A": 0.03, "Bader_charge_e": -1.77}, "emptiest_N_site_before_it_was_emptied": {"neighbours_A": {"Ta": [2.23, 2.23, 2.23, 2.23, 2.23, 2.23]}, "next_atom_beyond_those_A": 2.88, "Voronoi_volume_A3": 10.8}, "nearest_atom_to_that_site_now_A": 2.24, "C_to_that_A": 2.91, "over_the_lowest_form_eV": {"r²SCAN": 0.0}}, {"form": "B", "C": {"neighbours_A": {"Ta": [2.21, 2.22, 2.22, 2.22, 2.22, 2.23]}, "next_atom_beyond_those_A": 2.89, "Voronoi_volume_A3": 10.7, "from_the_nearest_N_site_A": 0.0, "Bader_charge_e": -1.74}, "emptiest_N_site_before_it_was_emptied": {"neighbours_A": {"Ta": [2.23, 2.23, 2.23, 2.23, 2.23, 2.23]}, "next_atom_beyond_those_A": 2.88, "Voronoi_volume_A3": 10.8}, "nearest_atom_to_that_site_now_A": 2.24, "C_to_that_A": 4.12, "over_the_lowest_form_eV": {"r²SCAN": 0.03}}, {"form": "C", "C": {"neighbours_A": {"Ta": [2.22, 2.22, 2.22, 2.22, 2.22, 2.23]}, "next_atom_beyond_those_A": 2.89, "Voronoi_volume_A3": 10.8, "from_the_nearest_N_site_A": 0.0, "Bader_charge_e": -1.75}, "emptiest_N_site_before_it_was_emptied": {"neighbours_A": {"Ta": [2.23, 2.23, 2.23, 2.23, 2.23, 2.23]}, "next_atom_beyond_those_A": 2.88, "Voronoi_volume_A3": 10.8}, "nearest_atom_to_that_site_now_A": 2.24, "C_to_that_A": 5.87, "over_the_lowest_form_eV": {"r²SCAN": 0.05}}, {"form": "D", "C": {"neighbours_A": {"Ta": [2.22, 2.22, 2.22, 2.22, 2.22, 2.22]}, "next_atom_beyond_those_A": 2.89, "Voronoi_volume_A3": 10.8, "from_the_nearest_N_site_A": 0.0, "Bader_charge_e": -1.76}, "emptiest_N_site_before_it_was_emptied": {"neighbours_A": {"Ta": [2.23, 2.23, 2.23, 2.23, 2.23, 2.23]}, "next_atom_beyond_those_A": 2.88, "Voronoi_volume_A3": 10.8}, "nearest_atom_to_that_site_now_A": 2.24, "C_to_that_A": 5.09, "over_the_lowest_form_eV": {"r²SCAN": 0.07}}], "main_hops": [{"hop": 1, "between_forms": ["A", "A"], "atoms_that_move_A": [["C", 2.89]], "C_at_the_top": {"neighbours_A": {"Ta": [2.07, 2.07, 2.23, 2.23, 2.45, 2.45], "N": [2.2]}, "next_atom_beyond_those_A": 3.13, "Voronoi_volume_A3": 11.2, "Bader_charge_e": -1.83}, "top_over_its_two_ends_eV": {"r²SCAN": [4.22, 4.22]}, "top_over_the_lowest_form_eV": {"r²SCAN": 4.22}}, {"hop": 2, "between_forms": ["C", "one that isn't listed"], "atoms_that_move_A": [["N", 2.91]], "N_at_the_top": {"neighbours_A": {"Ta": [2.04, 2.04, 2.23, 2.23, 2.47, 2.48], "N": [2.25]}, "next_atom_beyond_those_A": 3.05, "Voronoi_volume_A3": 11.2, "Bader_charge_e": -1.74}, "top_over_the_lowest_form_eV": {"r²SCAN": 4.52}}, {"hop": 3, "between_forms": ["C", "D"], "atoms_that_move_A": [["N", 2.91]], "N_at_the_top": {"neighbours_A": {"Ta": [2.04, 2.04, 2.23, 2.23, 2.47, 2.47], "N": [2.24]}, "next_atom_beyond_those_A": 3.06, "Voronoi_volume_A3": 11.2, "Bader_charge_e": -1.73}, "top_over_its_two_ends_eV": {"r²SCAN": [4.51, 4.48]}, "top_over_the_lowest_form_eV": {"r²SCAN": 4.56}}], "lowest_route_in_any_direction": {"hops_in_a_repeat": 7, "repeat_A": 2.93, "highest_hop": 3, "migration_barrier_eV": {"r²SCAN": 4.56, "PBEsol": 4.08, "RPBE": 3.98}}}], "at_the_boundary": [{"defect": "C in place of N, with one N vacancy", "searched": {"PET-MAD": {"starts": 149, "forms": 223, "paths": 2227}, "r²SCAN": {"forms": 42, "paths": 30, "further_tops_looked_at": 68}}, "forms": [{"form": "A", "C": {"height_A": 4.11, "neighbours_A": {"Ta": [2.21, 2.21, 2.23, 2.23, 2.24, 2.24]}, "next_atom_beyond_those_A": 2.83, "Voronoi_volume_A3": 10.9, "from_the_nearest_N_site_A": 0.04, "Bader_charge_e": -1.79}, "emptiest_N_site_before_it_was_emptied": {"height_A": 0.99, "neighbours_A": {"Ta": [2.08, 2.08, 2.18, 2.18, 2.24]}, "next_atom_beyond_those_A": 2.6, "Voronoi_volume_A3": 10.3}, "nearest_atom_to_that_site_now_A": 2.08, "C_to_that_A": 5.4, "over_the_lowest_form_eV": {"r²SCAN": 0.0}}, {"form": "B", "C": {"height_A": 4.1, "neighbours_A": {"Ta": [2.22, 2.22, 2.23, 2.24, 2.24, 2.26]}, "next_atom_beyond_those_A": 2.75, "Voronoi_volume_A3": 10.6, "from_the_nearest_N_site_A": 0.01, "Bader_charge_e": -1.73}, "emptiest_N_site_before_it_was_emptied": {"height_A": 0.99, "neighbours_A": {"Ta": [2.08, 2.08, 2.18, 2.18, 2.24]}, "next_atom_beyond_those_A": 2.6, "Voronoi_volume_A3": 10.3}, "nearest_atom_to_that_site_now_A": 2.09, "C_to_that_A": 4.23, "over_the_lowest_form_eV": {"r²SCAN": 0.01}}, {"form": "C", "C": {"height_A": 1.36, "neighbours_A": {"Ta": [2.08, 2.09, 2.1, 2.16, 2.17]}, "next_atom_beyond_those_A": 2.52, "Voronoi_volume_A3": 10.2, "from_the_nearest_N_site_A": 0.04, "Bader_charge_e": -1.77}, "emptiest_N_site_before_it_was_emptied": {"height_A": 1.36, "neighbours_A": {"Ta": [2.06, 2.11, 2.11, 2.16, 2.16]}, "next_atom_beyond_those_A": 2.54, "Voronoi_volume_A3": 10.1}, "nearest_atom_to_that_site_now_A": 1.98, "C_to_that_A": 2.88, "over_the_lowest_form_eV": {"r²SCAN": 1.6}}, {"form": "D", "C": {"height_A": 1.04, "neighbours_A": {"Ta": [2.11, 2.3, 2.31, 2.39, 2.39, 2.44]}, "next_atom_beyond_those_A": 2.72, "Voronoi_volume_A3": 12.0, "from_the_nearest_N_site_A": 2.64, "Bader_charge_e": -1.85}, "emptiest_N_site_before_it_was_emptied": {"height_A": 0.99, "neighbours_A": {"Ta": [2.08, 2.08, 2.18, 2.18, 2.24]}, "next_atom_beyond_those_A": 2.6, "Voronoi_volume_A3": 10.3}, "nearest_atom_to_that_site_now_A": 2.03, "C_to_that_A": 3.57, "over_the_lowest_form_eV": {"r²SCAN": 1.64}}, {"form": "E", "C": {"height_A": 0.94, "neighbours_A": {"Ta": [2.07, 2.07, 2.16, 2.17, 2.3]}, "next_atom_beyond_those_A": 2.67, "Voronoi_volume_A3": 10.5, "from_the_nearest_N_site_A": 0.1, "Bader_charge_e": -1.64}, "emptiest_N_site_before_it_was_emptied": {"height_A": 2.26, "neighbours_A": {"Ta": [2.0, 2.12, 2.12, 2.14, 2.14]}, "next_atom_beyond_those_A": 2.54, "Voronoi_volume_A3": 10.5}, "nearest_atom_to_that_site_now_A": 1.97, "C_to_that_A": 3.73, "over_the_lowest_form_eV": {"r²SCAN": 1.7}}, {"form": "F", "C": {"height_A": 1.01, "neighbours_A": {"Ta": [2.11, 2.32, 2.35, 2.4, 2.41, 2.47], "N": [2.69, 2.73]}, "next_atom_beyond_those_A": 2.9, "Voronoi_volume_A3": 12.2, "from_the_nearest_N_site_A": 2.63, "Bader_charge_e": -1.83}, "emptiest_N_site_before_it_was_emptied": {"height_A": 1.36, "neighbours_A": {"Ta": [2.06, 2.11, 2.11, 2.16, 2.16]}, "next_atom_beyond_those_A": 2.54, "Voronoi_volume_A3": 10.1}, "nearest_atom_to_that_site_now_A": 1.99, "C_to_that_A": 2.87, "over_the_lowest_form_eV": {"r²SCAN": 1.97}}, {"form": "G", "C": {"height_A": 1.06, "neighbours_A": {"Ta": [2.15, 2.27, 2.31, 2.36, 2.45, 2.53], "N": [2.72, 2.74]}, "next_atom_beyond_those_A": 2.85, "Voronoi_volume_A3": 12.2, "from_the_nearest_N_site_A": 2.64, "Bader_charge_e": -1.81}, "emptiest_N_site_before_it_was_emptied": {"height_A": 0.99, "neighbours_A": {"Ta": [2.08, 2.08, 2.18, 2.18, 2.24]}, "next_atom_beyond_those_A": 2.6, "Voronoi_volume_A3": 10.3}, "nearest_atom_to_that_site_now_A": 2.05, "C_to_that_A": 4.6, "over_the_lowest_form_eV": {"r²SCAN": 2.09}}, {"form": "H", "C": {"height_A": 1.35, "neighbours_A": {"Ta": [2.08, 2.1, 2.1, 2.16, 2.17]}, "next_atom_beyond_those_A": 2.52, "Voronoi_volume_A3": 10.2, "from_the_nearest_N_site_A": 0.03, "Bader_charge_e": -1.74}, "emptiest_N_site_before_it_was_emptied": {"height_A": 2.26, "neighbours_A": {"Ta": [2.0, 2.12, 2.12, 2.14, 2.14]}, "next_atom_beyond_those_A": 2.54, "Voronoi_volume_A3": 10.5}, "nearest_atom_to_that_site_now_A": 1.95, "C_to_that_A": 3.82, "over_the_lowest_form_eV": {"r²SCAN": 2.1}}, {"form": "I", "C": {"height_A": 0.26, "neighbours_A": {"Ta": [2.02, 2.13, 2.13, 2.21, 2.26], "N": [2.46, 2.52]}, "next_atom_beyond_those_A": 2.74, "Voronoi_volume_A3": 10.5, "from_the_nearest_N_site_A": 2.36, "Bader_charge_e": -1.76}, "emptiest_N_site_before_it_was_emptied": {"height_A": 2.26, "neighbours_A": {"Ta": [2.0, 2.12, 2.12, 2.14, 2.14]}, "next_atom_beyond_those_A": 2.54, "Voronoi_volume_A3": 10.5}, "nearest_atom_to_that_site_now_A": 1.93, "C_to_that_A": 2.59, "over_the_lowest_form_eV": {"r²SCAN": 2.96}}], "main_hops": [{"hop": 1, "between_forms": ["D", "G"], "atoms_that_move_A": [["C", 2.87]], "C_at_the_top": {"height_A": 0.68, "neighbours_A": {"Ta": [1.96, 2.14, 2.16, 2.3], "N": [2.45]}, "next_atom_beyond_those_A": 2.6, "Voronoi_volume_A3": 13.3, "Bader_charge_e": -1.67}, "top_over_its_two_ends_eV": {"r²SCAN": [1.84, 1.38]}, "top_over_the_lowest_form_eV": {"r²SCAN": 3.47}}, {"hop": 2, "between_forms": ["F", "G"], "atoms_that_move_A": [["N", 2.47]], "N_at_the_top": {"height_A": 0.98, "neighbours_A": {"Ta": [1.95, 1.99, 2.06, 2.3]}, "next_atom_beyond_those_A": 2.83, "Voronoi_volume_A3": 12.3, "Bader_charge_e": -1.75}, "top_over_its_two_ends_eV": {"r²SCAN": [2.11, 1.99]}, "top_over_the_lowest_form_eV": {"r²SCAN": 4.08}}, {"hop": 3, "between_forms": ["I", "E"], "atoms_that_move_A": [["C", 2.4]], "C_at_the_top": {"height_A": 0.62, "neighbours_A": {"Ta": [1.96, 1.96]}, "next_atom_beyond_those_A": 2.45, "Voronoi_volume_A3": 12.6, "Bader_charge_e": -1.48}, "top_over_its_two_ends_eV": {"r²SCAN": [1.78, 3.04]}, "top_over_the_lowest_form_eV": {"r²SCAN": 4.74}}, {"hop": 4, "between_forms": ["C", "H"], "atoms_that_move_A": [["N", 2.4]], "N_at_the_top": {"height_A": 2.07, "neighbours_A": {"Ta": [2.04, 2.05, 2.36, 2.39, 2.41, 2.43], "N": [2.32]}, "next_atom_beyond_those_A": 3.11, "Voronoi_volume_A3": 11.4, "Bader_charge_e": -1.7}, "top_over_its_two_ends_eV": {"r²SCAN": [3.8, 3.3]}, "top_over_the_lowest_form_eV": {"r²SCAN": 5.4}}], "lowest_route_along_[0001]": {"hops_in_a_repeat": 11, "repeat_A": {"[0001]": 2.88, "[4-510]": 0.0}, "highest_hop": 2, "migration_barrier_eV": {"r²SCAN": 4.08, "PBEsol": 3.74, "RPBE": 3.76}}, "lowest_route_along_[4-510]": {"hops_in_a_repeat": 19, "repeat_A": {"[0001]": 0.0, "[4-510]": 7.77}, "highest_hop": 4, "migration_barrier_eV": {"r²SCAN": 5.4, "PBEsol": 5.11, "RPBE": 4.96}}}], "result": {"in the perfect crystal": {"migration_barrier_eV": {"r²SCAN": 4.56, "PBEsol": 4.08, "RPBE": 3.98}}, "along [0001]": {"migration_barrier_eV": {"r²SCAN": 4.08, "PBEsol": 3.74, "RPBE": 3.76}}, "along [4-510]": {"migration_barrier_eV": {"r²SCAN": 5.4, "PBEsol": 5.11, "RPBE": 4.96}}, "segregation_energy_eV_negative_if_bound": {"r²SCAN": -2.65, "PBEsol": -2.61, "RPBE": -2.39}, "easiest_top_over_the_lowest_state_in_the_perfect_crystal_eV": {"r²SCAN": 1.42, "PBEsol": 1.14, "RPBE": 1.38}, "easiest_direction_less_the_perfect_crystal_eV": {"r²SCAN": -0.48, "PBEsol": -0.33, "RPBE": -0.21}, "agreement": "The methods agree on the sign. In r²SCAN, PBEsol and RPBE the migration barrier is lower along the boundary. They span 0.27 eV, or 56% of the largest.", "with_the_segregation_energy_counted": {"about": "That difference plus the segregation energy is the change in the activation energy of the flux that this defect carries, while it's dilute and in equilibrium with the perfect crystal. A strongly bound one soon fills its sites, and then gains less. Another defect may carry more.", "easiest_direction_less_the_perfect_crystal_eV": {"r²SCAN": -3.13, "PBEsol": -2.94, "RPBE": -2.6}, "agreement": "The methods agree on the sign. In r²SCAN, PBEsol and RPBE that flux has a lower activation energy along the boundary. They span 0.53 eV, or 17% of the largest."}, "log10_rates": {"about": "The common logarithm of (kT/h) exp(−E/kT), per second, with that migration barrier as E. The prefactor is assumed, and entropies and correlation are left out, so it may be off by a few powers of ten. It's for a defect that is already there.", "at_100_C": {"easiest direction": {"r²SCAN": -42.2, "PBEsol": -37.6, "RPBE": -37.9, "spread": 4.6}, "perfect crystal": {"r²SCAN": -48.7, "PBEsol": -42.2, "RPBE": -40.9, "spread": 7.8}}, "at_400_C": {"easiest direction": {"r²SCAN": -17.4, "PBEsol": -14.9, "RPBE": -15.0, "spread": 2.5}, "perfect crystal": {"r²SCAN": -21.0, "PBEsol": -17.4, "RPBE": -16.7, "spread": 4.3}}}}, "structures": {"of": "C in place of N, with one N vacancy, at the boundary, relaxed in r²SCAN", "cell_A": [[5.7695, 7.7693, 0.0], [-5.7695, 7.7693, 0.0], [0.0, 0.0, 26.0802]], "boundary_at_z_A": 13.04, "symbols": "Ta Ta Ta Ta Ta Ta Ta Ta Ta Ta Ta Ta Ta Ta Ta Ta N N N N N N N N N N N N Ta Ta Ta Ta Ta Ta Ta Ta Ta Ta Ta Ta Ta Ta Ta Ta Ta Ta Ta Ta Ta Ta Ta Ta Ta Ta Ta Ta Ta Ta Ta Ta Ta Ta Ta Ta Ta Ta Ta Ta Ta Ta Ta Ta Ta Ta Ta Ta Ta Ta Ta Ta Ta Ta Ta Ta Ta Ta Ta Ta Ta Ta Ta Ta Ta Ta Ta Ta Ta Ta Ta Ta Ta Ta Ta Ta Ta Ta Ta Ta Ta Ta Ta Ta Ta Ta Ta Ta N N N N N N N N N N N N N N N N N N N N N N N N N N N N N N N N N N N N N N N N N N N N N N N N N N N N N N N N N N N N N N N N N N N N N N N N N N N N N N N N N N N N N N N N N N C", "lowest_form_A": [[-1.44, 10.6, 0.33], [-1.44, 14.56, 1.42], [-1.44, 12.93, 24.48], [-2.88, 7.93, 25.13], [1.44, 2.83, 0.33], [1.44, 6.79, 1.42], [1.44, 5.16, 24.48], [0.0, 0.16, 25.13], [1.44, 10.6, 0.33], [1.44, 14.56, 1.42], [1.44, 12.93, 24.48], [0.0, 7.93, 25.13], [4.33, 10.6, 0.33], [4.33, 14.56, 1.42], [4.33, 12.93, 24.48], [2.88, 7.93, 25.13], [-1.44, 12.62, 1.13], [-1.44, 9.42, 24.72], [-2.88, 11.55, 25.09], [1.44, 4.85, 1.13], [1.44, 1.65, 24.72], [0.0, 3.78, 25.09], [1.44, 12.62, 1.13], [1.44, 9.42, 24.72], [0.0, 11.55, 25.09], [4.33, 12.62, 1.13], [4.33, 9.42, 24.72], [2.88, 11.55, 25.09], [-2.88, 11.97, 2.55], [-2.88, 9.24, 3.49], [-2.88, 14.26, 4.43], [-2.88, 11.48, 5.44], [-2.88, 8.7, 6.38], [-2.88, 13.7, 7.34], [-2.88, 10.92, 8.35], [-2.88, 8.15, 9.26], [-2.88, 13.14, 10.25], [-1.46, 10.35, 11.48], [-2.88, 15.39, 12.09], [-1.43, 12.75, 13.38], [-1.45, 8.78, 14.45], [-2.88, 11.34, 15.56], [-2.88, 14.08, 16.51], [-2.88, 9.05, 17.45], [-2.88, 11.83, 18.46], [-2.88, 14.61, 19.41], [-2.88, 9.61, 20.37], [-2.88, 12.38, 21.37], [-2.88, 15.16, 22.3], [-2.88, 10.19, 23.31], [0.0, 4.2, 2.55], [0.0, 1.47, 3.49], [0.0, 6.49, 4.43], [0.0, 3.71, 5.44], [0.0, 0.93, 6.38], [-0.0, 5.93, 7.35], [0.01, 3.16, 8.35], [0.0, 0.38, 9.26], [0.01, 5.34, 10.28], [1.45, 2.58, 11.47], [0.0, 7.6, 12.09], [1.43, 4.98, 13.39], [1.45, 1.0, 14.44], [0.0, 3.56, 15.57], [0.0, 6.3, 16.52], [0.0, 1.28, 17.46], [0.0, 4.06, 18.46], [-0.0, 6.84, 19.41], [0.0, 1.84, 20.37], [0.0, 4.61, 21.37], [0.0, 7.39, 22.3], [0.0, 2.42, 23.31], [0.0, 11.97, 2.55], [0.0, 9.24, 3.49], [0.0, 14.26, 4.43], [0.0, 11.48, 5.44], [0.0, 8.7, 6.39], [0.0, 13.7, 7.34], [-0.01, 10.94, 8.35], [-0.0, 8.15, 9.26], [-0.0, 13.11, 10.28], [1.43, 10.39, 11.46], [-0.01, 15.37, 12.09], [1.44, 12.72, 13.37], [1.44, 8.75, 14.45], [-0.01, 11.33, 15.56], [-0.0, 14.08, 16.52], [-0.01, 9.05, 17.46], [-0.0, 11.83, 18.46], [0.0, 14.61, 19.41], [-0.0, 9.61, 20.37], [-0.0, 12.38, 21.37], [0.0, 15.16, 22.3], [0.0, 10.19, 23.31], [2.88, 11.97, 2.55], [2.88, 9.24, 3.49], [2.88, 14.26, 4.43], [2.88, 11.48, 5.44], [2.88, 8.7, 6.38], [2.88, 13.7, 7.34], [2.88, 10.93, 8.34], [2.88, 8.16, 9.26], [2.88, 13.11, 10.28], [4.34, 10.39, 11.45], [2.89, 15.37, 12.1], [4.34, 12.72, 13.37], [4.33, 8.75, 14.45], [2.88, 11.33, 15.57], [2.88, 14.07, 16.51], [2.88, 9.05, 17.46], [2.88, 11.83, 18.46], [2.88, 14.61, 19.41], [2.88, 9.61, 20.37], [2.88, 12.38, 21.37], [2.88, 15.16, 22.3], [2.88, 10.19, 23.31], [-1.44, 10.38, 2.4], [-1.44, 15.42, 3.29], [-1.44, 12.6, 4.16], [-1.44, 9.8, 5.11], [-1.44, 14.8, 6.06], [-1.44, 12.03, 7.03], [-1.44, 9.27, 7.99], [-1.44, 14.25, 8.93], [-1.47, 11.58, 9.81], [-1.44, 8.49, 10.78], [-1.47, 13.87, 11.68], [-1.47, 10.73, 14.04], [-1.44, 12.95, 15.42], [-1.44, 7.88, 16.31], [-1.44, 13.52, 18.14], [-1.44, 8.5, 19.08], [-1.44, 11.28, 20.06], [-1.44, 14.04, 21.02], [-1.44, 9.06, 21.97], [-1.44, 11.72, 22.8], [-1.44, 14.82, 23.82], [1.44, 2.61, 2.4], [1.44, 7.65, 3.29], [1.44, 4.83, 4.16], [1.44, 2.03, 5.11], [1.44, 7.03, 6.06], [1.44, 4.26, 7.03], [1.44, 1.5, 7.99], [1.44, 6.48, 8.93], [1.47, 3.81, 9.81], [1.44, 0.72, 10.78], [1.47, 6.1, 11.68], [0.01, 4.0, 12.05], [1.46, 2.95, 14.06], [1.44, 5.17, 15.44], [1.44, 0.12, 16.3], [1.43, 2.94, 17.17], [1.44, 5.74, 18.13], [1.44, 0.74, 19.08], [1.44, 3.51, 20.06], [1.44, 6.27, 21.02], [1.44, 1.29, 21.97], [1.44, 3.96, 22.8], [1.44, 7.05, 23.82], [1.44, 10.38, 2.4], [1.44, 15.42, 3.29], [1.44, 12.6, 4.15], [1.44, 9.8, 5.11], [1.44, 14.8, 6.06], [1.44, 12.03, 7.03], [1.44, 9.27, 7.99], [1.44, 14.24, 8.94], [1.44, 11.58, 9.77], [1.44, 8.5, 10.78], [1.44, 13.9, 11.68], [-0.01, 11.77, 12.04], [1.45, 10.69, 14.14], [1.44, 12.93, 15.43], [1.44, 7.89, 16.32], [1.45, 10.71, 17.18], [1.45, 13.51, 18.13], [1.44, 8.51, 19.09], [1.45, 11.28, 20.06], [1.44, 14.04, 21.02], [1.44, 9.06, 21.97], [1.44, 11.73, 22.8], [1.44, 14.82, 23.82], [4.33, 10.38, 2.4], [4.33, 15.42, 3.29], [4.33, 12.6, 4.15], [4.33, 9.8, 5.11], [4.33, 14.8, 6.06], [4.33, 12.03, 7.03], [4.33, 9.27, 7.99], [4.33, 14.24, 8.94], [4.33, 11.58, 9.77], [4.33, 8.5, 10.78], [4.33, 13.9, 11.68], [2.89, 11.76, 12.05], [4.33, 10.69, 14.15], [4.33, 12.92, 15.43], [4.33, 7.89, 16.32], [4.33, 10.71, 17.18], [4.33, 13.51, 18.13], [4.33, 8.51, 19.08], [4.33, 11.28, 20.06], [4.33, 14.04, 21.02], [4.33, 9.06, 21.97], [4.33, 11.73, 22.8], [4.33, 14.82, 23.82], [-1.44, 10.71, 17.15]], "top_of_the_easiest_route_A": [[-1.44, 10.6, 0.33], [-1.44, 14.56, 1.42], [-1.44, 12.93, 24.48], [-2.88, 7.93, 25.13], [1.44, 2.83, 0.33], [1.44, 6.79, 1.42], [1.44, 5.16, 24.48], [0.0, 0.16, 25.13], [1.44, 10.6, 0.33], [1.44, 14.56, 1.42], [1.44, 12.93, 24.48], [0.0, 7.93, 25.13], [4.33, 10.6, 0.33], [4.33, 14.56, 1.42], [4.33, 12.93, 24.48], [2.88, 7.93, 25.13], [-1.44, 12.62, 1.13], [-1.44, 9.42, 24.72], [-2.88, 11.55, 25.09], [1.44, 4.85, 1.13], [1.44, 1.65, 24.72], [0.0, 3.78, 25.09], [1.44, 12.62, 1.13], [1.44, 9.42, 24.72], [0.0, 11.55, 25.09], [4.33, 12.62, 1.13], [4.33, 9.42, 24.72], [2.88, 11.55, 25.09], [-2.89, 11.97, 2.55], [-2.89, 9.23, 3.49], [-2.9, 14.26, 4.44], [-2.9, 11.47, 5.44], [-2.9, 8.69, 6.38], [-2.91, 13.69, 7.34], [-2.91, 10.9, 8.33], [-2.9, 8.15, 9.25], [-3.01, 13.07, 10.2], [-1.47, 10.41, 11.54], [-2.93, 15.45, 12.16], [-1.25, 13.02, 13.56], [-1.44, 8.82, 14.44], [-2.88, 11.35, 15.52], [-2.87, 14.09, 16.54], [-2.86, 9.06, 17.45], [-2.87, 11.83, 18.46], [-2.87, 14.61, 19.42], [-2.87, 9.61, 20.37], [-2.88, 12.38, 21.37], [-2.88, 15.16, 22.3], [-2.88, 10.19, 23.3], [-0.0, 4.2, 2.55], [-0.01, 1.46, 3.49], [-0.01, 6.49, 4.43], [-0.02, 3.7, 5.44], [-0.02, 0.92, 6.39], [-0.02, 5.92, 7.35], [-0.02, 3.15, 8.34], [-0.02, 0.36, 9.26], [-0.04, 5.32, 10.29], [1.43, 2.59, 11.5], [-0.01, 7.61, 12.15], [1.46, 5.1, 13.25], [1.44, 0.96, 14.44], [0.04, 3.57, 15.52], [0.02, 6.31, 16.5], [0.02, 1.28, 17.45], [0.02, 4.06, 18.45], [0.02, 6.84, 19.41], [0.01, 1.84, 20.37], [0.01, 4.61, 21.36], [0.01, 7.39, 22.29], [0.0, 2.42, 23.3], [-0.0, 11.97, 2.55], [-0.01, 9.24, 3.49], [-0.01, 14.25, 4.44], [-0.02, 11.47, 5.44], [-0.02, 8.7, 6.39], [-0.02, 13.69, 7.36], [-0.03, 10.93, 8.37], [-0.02, 8.15, 9.29], [-0.01, 13.1, 10.31], [1.41, 10.42, 11.53], [0.03, 15.45, 12.09], [1.49, 12.79, 13.43], [1.46, 8.76, 14.46], [0.03, 11.33, 15.58], [0.03, 14.1, 16.44], [0.02, 9.06, 17.46], [0.02, 11.84, 18.46], [0.02, 14.61, 19.41], [0.01, 9.61, 20.37], [0.01, 12.38, 21.37], [0.01, 15.16, 22.29], [0.0, 10.19, 23.31], [2.88, 11.97, 2.55], [2.88, 9.24, 3.49], [2.87, 14.25, 4.43], [2.87, 11.47, 5.44], [2.87, 8.69, 6.4], [2.86, 13.69, 7.35], [2.86, 10.92, 8.36], [2.86, 8.13, 9.3], [2.87, 13.13, 10.3], [4.32, 10.38, 11.48], [2.9, 15.42, 12.07], [4.34, 12.72, 13.36], [4.34, 8.72, 14.46], [2.92, 11.33, 15.57], [2.92, 14.07, 16.52], [2.9, 9.06, 17.46], [2.9, 11.84, 18.46], [2.9, 14.61, 19.41], [2.9, 9.61, 20.37], [2.9, 12.38, 21.37], [2.89, 15.16, 22.29], [2.89, 10.19, 23.31], [-1.45, 10.38, 2.4], [-1.45, 15.42, 3.3], [-1.45, 12.59, 4.16], [-1.45, 9.8, 5.11], [-1.46, 14.8, 6.06], [-1.46, 12.02, 7.04], [-1.45, 9.26, 8.0], [-1.47, 14.22, 8.97], [-1.5, 11.57, 9.84], [-1.45, 8.56, 10.78], [-1.44, 10.78, 14.07], [-1.45, 12.88, 15.56], [-1.42, 7.9, 16.3], [-1.42, 10.71, 17.18], [-1.43, 13.51, 18.15], [-1.43, 8.51, 19.08], [-1.43, 11.28, 20.05], [-1.43, 14.05, 21.02], [-1.43, 9.07, 21.96], [-1.44, 11.73, 22.8], [-1.44, 14.82, 23.81], [1.44, 2.61, 2.4], [1.43, 7.65, 3.3], [1.43, 4.82, 4.16], [1.43, 2.02, 5.11], [1.42, 7.03, 6.06], [1.42, 4.25, 7.03], [1.42, 1.48, 7.98], [1.4, 6.46, 8.95], [1.42, 3.77, 9.77], [1.45, 0.75, 10.74], [3.34, 5.69, 12.06], [0.03, 4.05, 12.05], [1.5, 2.96, 14.04], [1.47, 5.19, 15.38], [1.5, 0.14, 16.35], [1.47, 2.95, 17.15], [1.46, 5.74, 18.13], [1.46, 0.74, 19.08], [1.46, 3.51, 20.05], [1.45, 6.28, 21.02], [1.45, 1.3, 21.96], [1.45, 3.96, 22.8], [1.45, 7.05, 23.81], [1.44, 10.38, 2.4], [1.43, 15.42, 3.29], [1.43, 12.59, 4.16], [1.43, 9.8, 5.12], [1.42, 14.79, 6.06], [1.42, 12.02, 7.04], [1.42, 9.26, 8.01], [1.42, 14.24, 8.93], [1.42, 11.58, 9.8], [1.41, 8.51, 10.82], [1.48, 13.94, 11.68], [-0.06, 11.91, 12.09], [1.45, 10.72, 14.13], [1.52, 12.88, 15.5], [1.46, 7.9, 16.33], [1.46, 10.71, 17.19], [1.46, 13.52, 18.13], [1.46, 8.51, 19.09], [1.46, 11.28, 20.06], [1.45, 14.05, 21.02], [1.45, 9.07, 21.96], [1.45, 11.73, 22.8], [1.45, 14.82, 23.81], [4.32, 10.38, 2.4], [4.32, 15.42, 3.29], [4.32, 12.59, 4.16], [4.31, 9.79, 5.11], [4.31, 14.8, 6.06], [4.31, 12.02, 7.04], [4.3, 9.25, 8.0], [4.31, 14.24, 8.93], [4.3, 11.56, 9.78], [4.31, 8.44, 10.8], [4.31, 13.92, 11.68], [2.88, 11.78, 12.06], [4.36, 10.69, 14.13], [4.36, 12.92, 15.42], [4.32, 7.9, 16.37], [4.36, 10.72, 17.17], [4.35, 13.51, 18.13], [4.35, 8.51, 19.09], [4.34, 11.28, 20.05], [4.34, 14.04, 21.02], [4.34, 9.07, 21.96], [4.33, 11.73, 22.8], [4.33, 14.82, 23.81], [0.03, 14.7, 14.1]]}, "run_times": ["search for forms and paths on the learned potential PET-MAD, 3 runs (207 atoms): 67 to 11,879 s each on 16 vCPUs (AMD EPYC).", "r²SCAN relaxations of forms, paths and saddles in the DFT code, 37 runs (207 atoms): 24 to 252 s each on one H100.", "force constants on the learned potential PET-MAD, from which DFT's optimiser starts, 24 runs (207 atoms): 54 to 340 s each on 8 vCPUs (AMD EPYC, AMD EPYC 9755, Intel Xeon).", "search for forms and paths on the learned potential PET-MAD, 30 runs (127 to 207 atoms): 3 to 3,442 s each on 8 vCPUs (AMD EPYC, Intel Xeon).", "r²SCAN single point, with a search for lower electronic states, in the DFT code, 20 runs (127 to 207 atoms): 36 to 94 s each on one H100.", "PBEsol stresses of the perfect crystal, for its lattice, in the DFT code (2 atoms): 7 s on 16 vCPUs (AMD EPYC).", "PBEsol single point, with a search for lower electronic states, in the DFT code, 8 runs (127 to 207 atoms): 28 to 41 s each on one H100.", "RPBE stresses of the perfect crystal, for its lattice, in the DFT code (2 atoms): 10 s on 16 vCPUs (AMD EPYC).", "RPBE single point, with a search for lower electronic states, in the DFT code, 8 runs (127 to 207 atoms): 24 to 57 s each on one H100.", "r²SCAN single point, with a search for lower electronic states, in the DFT code, 2 runs (128 to 208 atoms): 491 to 4,713 s each on 16 vCPUs (AMD EPYC, AMD EPYC 9755).", "PBEsol single point, with a search for lower electronic states, in the DFT code, 2 runs (128 to 208 atoms): 308 to 1,397 s each on 16 vCPUs (AMD EPYC, Intel Xeon 6975P-C).", "RPBE single point, with a search for lower electronic states, in the DFT code, 2 runs (128 to 208 atoms): 261 to 1,373 s each on 16 vCPUs (AMD EPYC, Intel Xeon 6975P-C).", "r²SCAN relaxations of forms, paths and saddles in the DFT code, 15 runs (127 atoms): 316 to 2,397 s each on 8 vCPUs (AMD EPYC 9755, Intel Xeon)."]}